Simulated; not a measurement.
{"formula": "CaSc2Te4", "space_group": "P2/m", "property": "Bader charges", "method": {"name": "r²SCAN+rVV10, with Bader's analysis of the density", "program": "our DFT code", "known_error": "In our tests on over 100 crystals, our DFT code's and VASP's mean charges of an element differed by 0.01 e in the median, and by about 0.3 e at most, in perchlorates, where our DFT code's match a calculation with all the electrons."}, "notes": ["Sites are numbered by element in the order of the structure's list, and are given only where an element's atoms differ by 0.05 e or more.", "A Bader charge is not an oxidation state: in a salt it's usually smaller, and in an alloy it also counts how the atoms share the space.", "Our own script averages the atoms' charges, and gives any maximum of the density on a bond between two like atoms of a non-metal or metalloid to those atoms.", "The values leave out spin–orbit coupling.", "The remaining notes are on the crystal's structure and ground state.", "The ground state's two gaps alone don't show whether spin–orbit coupling has inverted the bands.", "With spin–orbit coupling a gap in r²SCAN+rVV10 is usually too narrow, unless the bands are inverted, so it needn't be nearer the real one than the gap without."], "caution": "The crystal's structure or ground state is in some doubt; see the notes after the results.", "values": {"mean_charges_e": {"Ca": 1.46, "Sc": 1.7, "Te": -1.22}, "charges_of_unlike_sites_e": {"Te1": -1.18, "Te2": -1.25}, "mean_basin_volumes_Å3": {"Ca": 14.5, "Sc": 11.8, "Te": 44.9}}, "structure": {"cell": {"a": 7.175, "b": 4.211, "c": 7.577, "beta": 107.71}, "sites": [["Ca", "1a", 0, 0, 0], ["Sc", "1f", 0, 0.5, 0.5], ["Sc", "1g", 0.5, 0, 0.5], ["Te", "2m", 0.2457, 0, 0.7289], ["Te", "2n", 0.2647, 0.5, 0.2661]], "relaxed_in": "r²SCAN+rVV10", "starting_structure": "a calculated one, made by putting other elements into a structure from the Materials Project or the Crystallography Open Database and relaxing it with the learned potential PET-OMat"}, "ground_state": {"method": "r²SCAN+rVV10", "program": "our DFT code", "energy_above_hull_meV_per_atom": 19, "magnetic_order": "none"}, "notes_on_the_results": {"notes": ["The remaining notes are on the crystal's structure and ground state.", "In r²SCAN+rVV10, a gap as narrow as this crystal's is often half the real one, or less."]}, "run_times": {"this_property": ["Our DFT code, r²SCAN+rVV10 single point with Bader charges (7 atoms, 180 k-points): 22 s on 4 vCPUs (AMD EPYC)."]}}